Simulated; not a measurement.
{"formula": "MnB4", "space_group": "Immm", "property": "Raman spectrum", "method": {"name": "harmonic modes at Γ, from force constants by displacements in r²SCAN", "program": "The DFT code, with our own scripts for the modes and their symmetries", "known_error": "In our tests on 8 metals, half of 23 measured Raman lines were met within 2.1%, but three were 13 to 15% off."}, "notes": ["Only a few kinds of bond are examined in naming a mode's motion, so it may also stretch others.", "The lines' areas aren't calculated.", "Scattering by magnons is left out.", "The k-points can move a metal's low modes far: in our tests a denser mesh raised one by half in one metal, and made a large imaginary one real in another.", "Wavevectors q are in the reciprocal axes of the conventional cell.", "The remaining notes are on the crystal's structure and ground state.", "A real form can lie above another if it is made at high pressure or temperature. DFT can also misrank two forms, as r²SCAN puts rutile above anatase, and hcp Co above bcc.", "r²SCAN can give a metal moments that are too large, or that the real one lacks, and can choose the wrong order."], "caution": "Some of these results are doubtful; see the notes after them.", "values": {"lines_allowed_by_symmetry": 6, "strongest_line_cm-1": null, "strongest_line_percent_of_area": null, "strongest_line_efficiency_1e-9_per_cm_per_sr": null, "total_efficiency_1e-9_per_cm_per_sr": null, "lines": [{"frequency_cm-1": 492, "symmetry": "B3g", "kinetic_energy_and_motion": "B 100%"}, {"frequency_cm-1": 692, "symmetry": "Ag", "kinetic_energy_and_motion": "B 100%; stretches B–B"}, {"frequency_cm-1": 714, "symmetry": "B1g", "kinetic_energy_and_motion": "B 100%; stretches B–B"}, {"frequency_cm-1": 735, "symmetry": "B3g", "kinetic_energy_and_motion": "B 100%"}, {"frequency_cm-1": 755, "symmetry": "B2g", "kinetic_energy_and_motion": "B 100%; stretches B–B"}, {"frequency_cm-1": 991, "symmetry": "Ag", "kinetic_energy_and_motion": "B 100%; stretches B–B"}], "optical_modes_by_where_symmetry_allows_them": {"Raman": "2Ag + B1g + B2g + 2B3g", "infrared": "2B1u + 2B2u + B3u", "neither Raman nor infrared": "Au"}}, "structure": {"cell": {"a": 2.947, "b": 4.62, "c": 5.348}, "sites": [["Mn", "2a", 0, 0, 0], ["B", "8l", 0, 0.2029, 0.3408]], "relaxed_in": "r²SCAN", "starting_structure": "a calculated one from the Materials Project"}, "ground_state": {"method": "r²SCAN", "program": "dft", "energy_above_hull_meV_per_atom": 12, "magnetic_order": "antiferromagnetic"}, "notes_on_the_results": {"notes": ["In r²SCAN the crystal has no gap, so any laser would be in resonance.", "Its harmonic spectrum, by frozen waves, has a mode of 176i cm⁻¹ at the zone-boundary point q = (0, 0, 1), so the crystal may distort at 0 K, and all of this is for the undistorted structure. r²SCAN can invent an imaginary mode in a magnetic metal: in our test it gave a stable ferromagnet (hcp Co) a large one, in two programs.", "The remaining notes are on the crystal's structure and ground state.", "The crystal lies 12 meV per atom above another structure of this formula, one from the Materials Project in space group Pnnm."]}, "run_times": {"this_property": ["r²SCAN finite-difference Γ-point phonons with their ground state (10 atoms, 1,232 k-points, spin-polarised): 4.5 min on 16 vCPUs (AMD EPYC)."]}}